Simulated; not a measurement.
{"formula": "Ba3Pu4O12", "space_group": "Im-3", "property": "band gap", "method": {"name": "HSE06, without phonons or spin–orbit coupling", "program": "dft", "known_error": "We have no test on such magnets, and in our tests on four magnetic dioxides of actinides HSE06 missed the measured gap by 0.3 eV on average."}, "notes": ["Spin–orbit coupling, which is left out, splits a partly filled f shell, and may change this gap markedly.", "The remaining notes are on the crystal's structure and ground state.", "A partly filled 5f shell has several states in r²SCAN, and a calculation can end in one that is up to 0.1 eV per atom above the lowest, with another gap and another ranking of the magnetic orders.", "r²SCAN puts the filled 5f levels of plutonium too high and the empty ones too low, so the real gap may be much wider than r²SCAN's, as it was by 1.5 to 2 eV in our tests of three dioxides.", "r²SCAN can choose the wrong magnetic order, or give one to a crystal that really has none."], "caution": "The crystal's structure or ground state is in some doubt; see the notes after the results.", "structure": {"cell": {"a": 8.664}, "sites": [["Ba", "6b", 0, 0.5, 0.5], ["Pu", "8c", 0.25, 0.25, 0.25], ["O", "24g", 0, 0.2427, 0.2788]], "relaxed_in": "r²SCAN", "starting_structure": "a calculated one from the Alexandria database"}, "values": {"band_gap_eV": 2.42, "gap_type": "indirect", "least_direct_gap_eV": 2.47, "least_direct_gap_at": "N", "band_gap_with_spin_orbit_eV": null}, "ground_state": {"method": "r²SCAN", "program": "dft", "energy_above_hull_meV_per_atom": 56, "band_gap_eV": 0.75, "band_gap_with_spin_orbit_eV": 0.58, "magnetic_order": "antiferromagnetic"}, "notes_on_the_results": {"notes": ["HSE06 with spin–orbit coupling isn't set up here for magnets. The change that the coupling makes in r²SCAN would leave a gap of 2.25 eV, but what it does to this partly filled shell there needn't hold in HSE06.", "The remaining notes are on the crystal's structure and ground state.", "The ground state's moments on plutonium are the spins alone, without the orbital moments that spin–orbit coupling brings. The real moments on plutonium, and their order, may be quite different, or they may vanish.", "A distortion to a lower symmetry strains the crystal by up to 0.6% and shifts atoms by up to 0.06 Å, which is averaged out in the structure that is given."]}, "run_times": {"this_property": ["HSE06 single point with band energies (19 atoms, 3×3×3 k-mesh, bands at 6 k-points, spin-polarised): 22 min on 16 vCPUs (Intel Xeon).", "PBEsol+U single point, 2 runs (19 atoms, 2×2×2 k-mesh, spin-polarised): 47 to 61 s each on 4 vCPUs.", "PBEsol+U search for the lowest filling of the orbitals (19 atoms, 2×2×2 k-mesh, spin-polarised, light settings): 5.1 min on 4 vCPUs (Intel Xeon).", "HSE06 single point with band energies, with its SCF unconverged, 2 runs (19 atoms, 3×3×3 k-mesh, bands at 9 k-points, spin-polarised): 4.6 to 5.6 min each on 16 vCPUs (Intel Xeon).", "Together these used 9.0 vCPU-hours."]}}